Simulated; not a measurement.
{"formula": "Ba3Sc2Cr2As2O5", "space_group": "I4/mmm", "property": "surface energy and work function", "of": {"face": "(1 0 3)", "termination": "half a plane of Ba, with As at 0.37 Å beneath it as cut"}, "method": {"name": "r²SCAN on a slab", "program": "dft", "known_error": "In our r²SCAN tests on four faces of Fe and Ni, work functions were 0.25 to 1.0 eV too low, and Fe's mean surface energy matched measurement; other magnets' are untested."}, "notes": ["Those differ slightly, which adds to the error of any difference between the runs, and can by itself fail a check.", "The slab was started in the crystal's magnetic order, and no other was tried at the face.", "The surface stress is rough: in our test on one face of a metal, it went from 0.8 to 1.9 N/m with the mesh and the thickness.", "The moments are sizes, for each element's outermost atoms, however deep those lie. Each is within a sphere whose radius is about 0.4 of its atom's shortest bond, so a change in that bond at the face changes the value by that alone.", "The cut leaves half of one plane on each side, and a face that ends in a whole plane can have very different values.", "The slab is bare and stoichiometric. A learned potential (PET-OMat) chose its cut and starting positions, from which r²SCAN relaxed it. A reconstruction may have been missed, and no other thickness was tried.", "The remaining notes are on the crystal's structure and ground state.", "Without a U, r²SCAN can turn an insulating oxide or halide with moments into a metal.", "r²SCAN can give a metal moments that are too large, or that the real one lacks, and can choose the wrong order."], "values": {"surface_energy_J_per_m2": 0.94, "work_function_eV": 2.83, "tensile_surface_stress_averaged_over_directions_N_per_m": 0.8, "outer_atoms_move_out_from_slab_middle_A": {"Ba": -0.3}, "moment_within_spheres_of_topmost_atoms_μB": {"Cr": 3.05}, "their_moment_within_spheres_in_the_crystal_μB": {"Cr": 3.19}}, "structure": {"cell": {"a": 4.157, "c": 29.087}, "sites": [["Ba", "2a", 0, 0, 0], ["Ba", "4e", 0, 0, 0.1365], ["Sc", "4e", 0, 0, 0.4319], ["Cr", "4d", 0, 0.5, 0.25], ["As", "4e", 0, 0, 0.3014], ["O", "2b", 0, 0, 0.5], ["O", "8g", 0, 0.5, 0.0777]], "relaxed_in": "r²SCAN", "starting_structure": "a calculated one from the Open Quantum Materials Database", "slab": {"atoms": 84, "thickness_A": 11.5, "surface_cell": {"a": 8.31, "b": 15.96, "gamma": 97.5}}}, "ground_state": {"method": "r²SCAN", "program": "dft", "energy_above_hull_meV_per_atom": 0, "magnetic_order": "antiferromagnetic"}, "notes_on_the_results": {"notes": ["The cut breaks 12.2 Ba–O (2.69 to 3.07 Å), 6.1 Ba–As (3.45 Å), 3.0 Cr–As (2.56 Å), 3.0 Cr–Cr (2.94 Å) and 3.0 Sc–O (2.10 Å) bonds per nm², for the two new faces together.", "Another cut of this face gives 0.94 J/m², as the mean of its two sides."]}, "run_times": {"this_property": ["The learned potential PET-OMat, first guess at the structure, which DFT may not use (14 atoms): 7 s on 4 vCPUs (Intel Xeon).", "The learned potential PET-OMat, screening and relaxations of candidate slabs, 5 runs: from 71 s (at most 96 atoms, 1 face) to 2.4 min (at most 96 atoms, 12 faces) on 16 vCPUs, summing to 7.9 min.", "r²SCAN relaxation in a fixed cell, 4 runs (spin-polarised, cell with vacuum): from 43 s (14 atoms, 81 k-points, 6 steps) to 17 min (84 atoms, 15 k-points, 10 steps) on 16 vCPUs (AMD EPYC), summing to 27 min.", "r²SCAN single point, 9 runs (spin-polarised): from 57 s (14 atoms, 169 k-points, cell with vacuum) to 12 min (84 atoms, 28 k-points, cell with vacuum) on 16 vCPUs (AMD EPYC), summing to 43 min.", "r²SCAN relaxation in a fixed cell (28 atoms, 49 k-points, spin-polarised, cell with vacuum, 6 steps): 17 min on 16 vCPUs (AMD EPYC).", "r²SCAN single point (28 atoms, 100 k-points, spin-polarised, cell with vacuum): 10 min on 16 vCPUs (AMD EPYC).", "Together these used 28 vCPU-hours.", "These runs were for 5 cuts of its faces together."]}}